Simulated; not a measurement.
{"formula": "MoSBr", "space_group": "F-43m", "property": "relaxed structure and formation energy", "method": {"name": "r²SCAN", "program": "dft", "known_error": "On oxides and halides in our tests, it missed measured formation enthalpies by 0.07 eV per atom and volumes by 1% on average. Its competing phases and elements may have used any of our builds. Put on one zero, their energies agreed within 0.13 meV per atom in nine of ten, but about one magnetic run in fifty ended in another state."}, "notes": ["A learned potential took the relaxation's first steps, and DFT finished it. No distortion of lower symmetry was looked for, except any that an order of spins or orbitals brings, so the crystal may be unstable against one.", "The hull is built from a list of measured and predicted phases of these elements, in the same method. Most of those were relaxed by a learned potential and then loosely by DFT, which in a few left the potential's cell as it was.", "In our tests the cohesive energies of 22 transition metals missed by 0.4 eV per atom on average, and a compound carries its elements' errors in proportion.", "The formation energy is relative to bcc Mo, orthorhombic S₈ and solid Br₂.", "Our list of phases has no other structure of this formula, so none was compared."], "values": {"formation_energy_eV_per_atom": -0.923, "energy_above_hull_meV_per_atom": 0, "cohesive_energy_eV_per_atom": 4.23, "band_gap_eV": 1.08, "gap_is_direct": false, "least_direct_gap_eV": 1.09, "density_g_per_cm3": 5.48, "volume_Å3_per_atom": 21.0, "magnetic_order": "none", "dimensions_of_bonding": 3, "is_polar": false, "nearest_neighbours_Å": {"Mo–S": 2.34, "Mo–Br": 2.78}, "neighbours": {"Mo": "3 S at 2.34 Å, 3 Mo at 2.77 Å and 3 Br at 2.78 Å [MoS₃Br₃ octahedron, angles 77 to 105°]", "S": "3 Mo at 2.34 Å", "Br": "3 Mo at 2.78 Å"}, "lowest_mixture_of_other_formulas": [{"formula": "MoBr2", "space_group": "Cmce", "share_of_atoms": 0.5, "formation_energy_eV_per_atom": -0.819, "structure_is_from": "the Materials Project"}, {"formula": "MoS2", "space_group": "P6_3/mmc", "share_of_atoms": 0.5, "formation_energy_eV_per_atom": -0.977, "structure_is_from": "the Materials Project"}], "energy_above_that_mixture_meV_per_atom": -24}, "structure": {"cell": {"a": 10.027}, "sites": [["Mo", "16e", 0.0976, 0.0976, 0.0976], ["S", "16e", 0.8689, 0.8689, 0.8689], ["Br", "16e", 0.3718, 0.3718, 0.3718]], "relaxed_in": "r²SCAN", "before_relaxation": {"source": "a calculated one from the Materials Project", "space_group": "F-43m", "cell": {"a": 10.031}, "sites": [["Mo", "16e", 0.0976, 0.0976, 0.0976], ["S", "16e", 0.8691, 0.8691, 0.8691], ["Br", "16e", 0.3718, 0.3718, 0.3718]]}}, "notes_on_the_results": {"notes": ["Through its 3 S and 3 Br, Mo shares edges with 6 Mo.", "The relaxed crystal is itself among the listed phases, one from the Materials Project, and the Materials Project or the COD lists a sample in its space group.", "No lower state came from starting with parallel or opposed spins.", "The band gap is indirect, from a point near k = (0.67, 0.56, 0) to X. The least direct gap lies at X. Here k is in the reciprocal axes of the conventional cell.", "At its size, the gap in r²SCAN is typically 20 to 40% too narrow, by our tests, and can be under half the real one."]}, "run_times": {"relaxation_and_ground_state": ["r²SCAN single point, 4 runs (12 atoms): from 5 s (3×3×3 k-mesh, light settings) to 16 s (4×4×4 k-mesh, spin-polarised) on 4 vCPUs, summing to 46 s.", "r²SCAN relaxation (12 atoms, 4×4×4 k-mesh, 4 steps): 11 s on 4 vCPUs (Intel Xeon).", "r²SCAN single point with band energies, 2 runs (12 atoms, 4×4×4 k-mesh): 9 s (bands at 21 k-points) and 11 s (bands at 10 k-points) on 4 vCPUs.", "Together these used 5.1 vCPU-minutes."]}}